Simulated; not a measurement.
{"formula": "MgCd4S5", "space_group": "I-4", "property": "electric field gradients and quadrupole couplings", "method": {"name": "r²SCAN+rVV10", "program": "dft", "known_error": "In our tests on 74 crystals, 83 quadrupole couplings of various elements lay typically 10% from the measured ones, and within 25% four times in five, though small ones can be far off."}, "notes": ["The gradients are for atoms at rest. Vzz is the tensor's principal value of largest size. A coupling is the size of eQVzz/h, for the isotope's tabulated quadrupole moment Q (Stone, IAEA, INDC(NDS)-0833, 2021). A site's number counts its element's sites in the structure's order.", "The remaining notes are on the crystal's structure and ground state.", "The gap in r²SCAN+rVV10 is typically 20 to 30% too narrow, by our tests."], "caution": "Some of these results are doubtful; see the notes after them.", "values": {"sites": {"Mg": {"Vzz_1e21_V_per_m2": 0.03, "asymmetry": 0.0, "Vzz_axis": "along c", "isotope": "25Mg", "quadrupole_coupling_size_MHz": 0.147, "highest_NQR_line_MHz": 0.044}, "Cd": {"Vzz_1e21_V_per_m2": 0.7, "asymmetry": 0.83}, "S1": {"Vzz_1e21_V_per_m2": 0.058, "asymmetry": 0.0, "isotope": "33S", "quadrupole_coupling_size_MHz": 0.097, "highest_NQR_line_MHz": 0.049}, "S2": {"Vzz_1e21_V_per_m2": -3.09, "asymmetry": 0.12, "isotope": "33S", "quadrupole_coupling_size_MHz": 5.19, "highest_NQR_line_MHz": 2.6}}}, "structure": {"cell": {"a": 9.181, "c": 5.81}, "sites": [["Mg", "2a", 0, 0, 0], ["Cd", "8g", 0.1005, 0.2981, 0.5008], ["S", "2c", 0, 0.5, 0.25], ["S", "8g", 0.0966, 0.8053, 0.7585]], "relaxed_in": "r²SCAN+rVV10", "starting_structure": "a calculated one, made by putting other elements into a structure from the Materials Project or the Crystallography Open Database and relaxing it with the learned potential PET-OMat"}, "ground_state": {"method": "r²SCAN+rVV10", "program": "dft", "energy_above_hull_meV_per_atom": 14, "magnetic_order": "none"}, "notes_on_the_results": {"notes": ["Where the asymmetry is near 1, Vzz's sign and axis say little."]}, "run_times": {"this_property": ["r²SCAN+rVV10 single point with electric field gradients (10 atoms, 160 k-points): 23 s on 4 vCPUs (AMD EPYC)."]}}